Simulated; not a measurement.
{"formula": "Mo3Si", "space_group": "Pm-3n", "property": "Raman spectrum", "method": {"name": "harmonic modes at Γ, from force constants by perturbation theory in r²SCAN", "program": "The DFT code, with our own scripts for the modes and their symmetries", "known_error": "In our tests on 8 metals, half of 23 measured Raman lines were met within 2.1%, but three were 13 to 15% off."}, "notes": ["The lines' areas aren't calculated.", "The k-points can move a metal's low modes far: in our tests a denser mesh raised one by half in one metal, and made a large imaginary one real in another."], "caution": "Some of these results are doubtful; see the notes after them.", "values": {"lines_allowed_by_symmetry": 2, "strongest_line_cm-1": null, "strongest_line_percent_of_area": null, "strongest_line_efficiency_1e-9_per_cm_per_sr": null, "total_efficiency_1e-9_per_cm_per_sr": null, "lines": [{"frequency_cm-1": 209, "symmetry": "T2g", "kinetic_energy_and_motion": "Mo 100%"}, {"frequency_cm-1": 287, "symmetry": "Eg", "kinetic_energy_and_motion": "Mo 100%"}], "optical_modes_by_where_symmetry_allows_them": {"Raman": "Eg + T2g", "infrared": "2T1u", "neither Raman nor infrared": "A2g + T1g + 2T2u"}}, "structure": {"cell": {"a": 4.885}, "sites": [["Mo", "6c", 0.25, 0, 0.5], ["Si", "2a", 0, 0, 0]], "relaxed_in": "r²SCAN", "starting_structure": "a measured one from the Crystallography Open Database"}, "ground_state": {"method": "r²SCAN", "program": "dft", "energy_above_hull_meV_per_atom": 0, "magnetic_order": "none"}, "notes_on_the_results": {"notes": ["In r²SCAN the crystal has no gap, so any laser would be in resonance.", "A separate calculation of its harmonic spectrum, by frozen waves, found no imaginary mode at its own wavevectors."]}, "run_times": {"this_property": ["r²SCAN DFPT Γ-point phonons with their ground state (8 atoms, 686 k-points): 46 s on 16 vCPUs (AMD EPYC)."]}}